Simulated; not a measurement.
{"formula": "Li2GaAlO4", "space_group": "Pmn2_1", "property": "band gap", "method": {"name": "HSE06, without phonons or spin–orbit coupling, but for the values that name the coupling", "program": "dft", "known_error": "In our tests on crystals other than halides to which it gave 4 to 6 eV, HSE06 missed 14 measured band gaps by 0.4 eV on average, nearly always too narrow, and 28 edges of absorption by as much, either way."}, "notes": ["Coordinates of k are in the reciprocal axes of the conventional cell."], "structure": {"cell": {"a": 6.082, "b": 5.462, "c": 4.943}, "sites": [["Li", "4b", 0.2498, 0.1654, 0], ["Ga", "2a", 0, 0.3365, 0.4946], ["Al", "2a", 0, 0.6664, 0.9939], ["O", "2a", 0, 0.3629, 0.1205], ["O", "2a", 0, 0.6501, 0.6368], ["O", "4b", 0.2427, 0.8197, 0.0991]], "relaxed_in": "r²SCAN", "starting_structure": "a calculated one from the Alexandria database"}, "values": {"band_gap_eV": 5.73, "gap_type": "indirect, but nearly direct", "valence_top_at": "zone-boundary point k = (0, 0.5, 0)", "conduction_bottom_at": "Γ", "least_direct_gap_eV": 5.74, "least_direct_gap_at": "Γ", "band_gap_with_spin_orbit_eV": 5.73}, "ground_state": {"method": "r²SCAN", "program": "dft", "energy_above_hull_meV_per_atom": 18, "band_gap_eV": 4.57, "magnetic_order": "none"}, "notes_on_the_results": {"notes": ["Spin–orbit coupling doesn't change the gap in r²SCAN on this structure, and so is taken not to change HSE06's."]}, "run_times": {"this_property": ["HSE06 single point with band energies (16 atoms, 36 k-points, bands at 5 k-points): 19 s on 16 vCPUs (Intel Xeon).", "r²SCAN+SOC single point with band energies (16 atoms, 54 k-points, with a search for the band edges over many further k-points): 32 s on 16 vCPUs (Intel Xeon).", "Together these used 14 vCPU-minutes.", "Of these, the runs added for a study of the band edges with spin–orbit coupling (methods run: r²SCAN+SOC) used 8.5 vCPU-minutes.", "A calculation may also rest on runs that weren't added for it."]}}